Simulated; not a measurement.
{"formula": "Ca8Ir2Ga", "space_group": "C2/m", "property": "Bader charges", "method": {"name": "r²SCAN, with Bader's analysis of the density", "program": "our DFT code", "known_error": "In our tests on over 100 crystals, our DFT code's and VASP's mean charges of an element differed by 0.01 e in the median, and by about 0.3 e at most, in perchlorates, where our DFT code's match a calculation with all the electrons."}, "notes": ["Sites are numbered by element in the order of the structure's list, and are given only where an element's atoms differ by 0.05 e or more.", "A Bader charge is not an oxidation state: in a salt it's usually smaller, and in an alloy it also counts how the atoms share the space.", "Our own script averages the atoms' charges, and gives any maximum of the density on a bond between two like atoms of a non-metal or metalloid to those atoms.", "Electrons between the atoms, as in an electride, count as an atom's unless the density has a maximum there.", "The values leave out spin–orbit coupling."], "structure": {"cell": {"a": 8.971, "b": 13.136, "c": 5.627, "beta": 103.52}, "sites": [["Ca", "4g", 0, 0.2427, 0], ["Ca", "4i", 0.3768, 0, 0.2044], ["Ca", "8j", 0.1936, 0.135, 0.581], ["Ir", "4h", 0, 0.3164, 0.5], ["Ga", "2a", 0, 0, 0]], "relaxed_in": "r²SCAN", "starting_structure": "a calculated one from the Alexandria database"}, "values": {"mean_charges_e": {"Ca": 1.16, "Ir": -3.34, "Ga": -2.6}, "charges_of_unlike_sites_e": {"Ca1": 1.2, "Ca2": 1.15, "Ca3": 1.14}, "mean_basin_volumes_Å3": {"Ca": 18.4, "Ir": 56.8, "Ga": 61.8}}, "ground_state": {"method": "r²SCAN", "program": "our DFT code", "energy_above_hull_meV_per_atom": 69, "magnetic_order": "none", "kind_of_order_is_decided_in_this_method": false}, "notes_on_the_results": {"notes": ["The remaining notes are on the crystal's structure and ground state.", "The crystal's relaxation began in space group Cm with 11 atoms in the primitive cell, and ended within 0.03 Å of the higher symmetry of space group C2/m."]}, "run_times": {"this_property": ["Our DFT code, r²SCAN single point with Bader charges (11 atoms, 324 k-points): 23 s on 16 vCPUs (AMD EPYC)."]}}